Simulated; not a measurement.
{"formula": "Yb2Pt", "space_group": "Pnma", "property": "plasma frequency and Fermi velocity", "method": {"name": "r²SCAN", "program": "The DFT code and BoltzTraP2 26.3.1", "known_error": "In our tests on 28 metals, its plasma frequencies missed the measured ones by 13% in the median and were mostly too high, most of all in the magnets Fe and FeSn, at 1.7 and 2.6 times the measured."}, "notes": ["BoltzTraP2 interpolated the bands from 320 irreducible k-points. The sums over the Fermi surface are at 300 K, without spin–orbit coupling. The plasma frequency is Drude's, unscreened. All electrons are taken to have one mean free path λ, which isn't calculated. Correlations that make electrons heavier are left out.", "The remaining notes are on the crystal's structure and ground state.", "r²SCAN binds trivalent Yb too weakly, by about 0.6 eV for each Yb atom beyond its usual error, and divalent YbCl₂ by 0.4, in our tests against measurement. It also puts Yb's filled 4f levels too high, which narrows the gap of a compound of divalent Yb or closes it."], "caution": "The crystal's structure or ground state is in some doubt; see the notes after the results.", "values": {"plasma_frequency_eV": 1.81, "rms_fermi_velocity_1e5_m_per_s": 2.32, "resistivity_times_mean_free_path_1e-16_ohm_m2": 37.2, "lowest_plasma_frequency_eV": 1.67, "highest_plasma_frequency_eV": 1.95, "resistivity_times_mean_free_path_along_best_axis_1e-16_ohm_m2": 33.4, "resistivity_times_mean_free_path_along_worst_axis_1e-16_ohm_m2": 42.7}, "structure": {"cell": {"a": 7.504, "b": 4.369, "c": 8.92}, "sites": [["Yb", "4c", 0.0236, 0.25, 0.1674], ["Yb", "4c", 0.1447, 0.25, 0.5694], ["Pt", "4c", 0.2555, 0.25, 0.8801]], "relaxed_in": "r²SCAN", "starting_structure": "a calculated one from the Materials Project"}, "ground_state": {"method": "r²SCAN", "program": "dft", "energy_above_hull_meV_per_atom": 0, "magnetic_order": "none"}, "notes_on_the_results": {"notes": ["The plasma frequency is 1.95 eV along c, 1.80 along a and 1.67 along b, with a root mean square of 1.81. On their own k-mesh, these sums have 0.57 states per eV and atom at the Fermi level.", "The resistivity times λ is 33.4 × 10⁻¹⁶ Ω m² along c, 36.7 along a and 42.7 along b, with a harmonic mean of 37.2.", "The remaining notes are on the crystal's structure and ground state.", "Spin–orbit coupling takes the ground state's density of states at the Fermi level from 0.68 to 3.90 per eV per atom. So large a change may come from a sharp peak, and is then unreliable."]}, "run_times": {"this_property": ["r²SCAN single point with band energies, 5 runs (12 atoms, 168 k-points): from 17 s (bands at 60 k-points) to 53 s (bands at 320 k-points) on 16 vCPUs (AMD EPYC), summing to 2.8 min.", "BoltzTraP2, band interpolation and Boltzmann transport, 3 runs (12 atoms, 60 bands): from 9 s (60 irreducible k-points) to 13 s (320 irreducible k-points) on 4 vCPUs (AMD EPYC), summing to 31 s.", "Together these used 47 vCPU-minutes."]}}